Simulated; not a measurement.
{"formula": "BaTe3", "space_group": "P-42_1m", "property": "phonon spectrum", "method": {"name": "harmonic phonons by finite displacements in r²SCAN+rVV10", "program": "The DFT code for the forces and phonopy 4.13 for the interpolation, with our own scripts for the force constants and sums", "known_error": "In our tests of r²SCAN on insulators without moments, the highest optical frequency at Γ, without any longitudinal shift, was typically 1.3% from the measured one (91 crystals) and the entropy at 298 K 1.2% (62), with nine in ten within about 6 and 4%, but one soft polar mode was 30% too low."}, "notes": ["The force constants are from frozen waves at 7 distinct wavevectors, on a superlattice that is at least 17 Å across.", "The LO–TO splitting is from Born charges and ε∞ found by perturbation theory with r²SCAN.", "The optical frequencies at Γ are without the shift of the longitudinal modes.", "The sums over the modes are given whether or not the crystal survives to each temperature, and leave out anharmonicity and thermal expansion.", "An instability between the calculated wavevectors could be missed, as could a weak one to a uniform strain.", "The Debye temperature is that of a Debye spectrum with the same mean frequency, and can lie far from the usual one, which rests on the sound waves.", "The dispersion's lines are in the reciprocal axes of the conventional cell, and run from Γ up to the wave that doubles the primitive cell. A point with * is interpolated, which is least sure for the lowest branches, and can make a real mode imaginary. At ζ = 0 the longitudinal modes have their shift for that direction.", "The values leave out spin–orbit coupling.", "The remaining notes are on the crystal's structure and ground state.", "Without spin–orbit coupling, a narrow gap in r²SCAN+rVV10 of a compound of Sb, Te, Hg or Tl can be too wide as well as too narrow."], "values": {"has_imaginary_modes": false, "highest_frequency_cm-1": 167, "optical_frequencies_at_gamma_cm-1": [43, 48, 48, 62, 62, 64, 66, 67, 77, 77, 80, 84, 84, 84, 97, 102, 102, 144, 150, 166, 166], "highest_longitudinal_frequency_at_gamma_cm-1": 167, "frequencies_at_zone_boundary_cm-1": {"M": [26, 26, 39, 39, 45, 45, 53, 53, 70, 70, 71, 71, 88, 88, 88, 88, 98, 98, 102, 102, 147, 147, 166, 166], "Z": [31, 31, 54, 54, 57, 57, 60, 68, 68, 75, 75, 76, 81, 82, 82, 86, 92, 92, 105, 111, 157, 157, 162, 162], "X": [35, 35, 37, 37, 51, 51, 54, 54, 62, 62, 69, 69, 78, 78, 87, 87, 95, 95, 108, 108, 147, 147, 166, 166], "A": [43, 43, 57, 57, 60, 60, 64, 64, 70, 70, 73, 73, 80, 80, 87, 87, 92, 92, 103, 103, 157, 157, 162, 162], "R": [43, 43, 50, 50, 59, 59, 64, 64, 73, 73, 77, 77, 82, 82, 84, 84, 87, 87, 108, 108, 156, 156, 162, 162]}, "dispersion_cm-1": {"(ζ, 0, 0)": {"ζ = 0": [0, 0, 0, 43, 48, 48, 62, 64, 66, 67, 70, 77, 80, 81, 84, 84, 86, 97, 102, 114, 144, 150, 166, 167], "ζ = 1/8*": [11, 11, 14, 42, 47, 48, 62, 64, 65, 66, 69, 75, 81, 82, 83, 85, 87, 98, 102, 114, 144, 149, 166, 167], "ζ = 1/4*": [21, 22, 28, 41, 46, 49, 62, 63, 64, 65, 67, 72, 81, 81, 84, 86, 89, 99, 102, 113, 145, 149, 166, 166], "ζ = 3/8*": [29, 30, 38, 40, 44, 51, 58, 60, 63, 64, 68, 69, 79, 79, 86, 87, 92, 98, 105, 111, 146, 148, 166, 166], "ζ = 1/2": [35, 35, 37, 37, 51, 51, 54, 54, 62, 62, 69, 69, 78, 78, 87, 87, 95, 95, 108, 108, 147, 147, 166, 166]}, "(ζ, ζ, 0)": {"ζ = 0": [0, 0, 0, 43, 48, 48, 62, 64, 66, 67, 70, 77, 80, 81, 84, 84, 86, 97, 102, 114, 144, 150, 166, 167], "ζ = 1/8*": [7, 15, 25, 42, 47, 48, 56, 65, 65, 66, 72, 75, 80, 82, 85, 86, 87, 98, 103, 112, 144, 149, 166, 166], "ζ = 1/4*": [13, 27, 40, 42, 44, 48, 51, 59, 63, 68, 73, 76, 77, 83, 84, 89, 91, 100, 103, 108, 146, 149, 166, 166], "ζ = 3/8*": [21, 31, 36, 42, 43, 46, 55, 56, 66, 71, 71, 73, 82, 85, 87, 90, 96, 101, 102, 103, 147, 148, 166, 166], "ζ = 1/2": [26, 26, 39, 39, 45, 45, 53, 53, 70, 70, 71, 71, 88, 88, 88, 88, 98, 98, 102, 102, 147, 147, 166, 166]}, "(0, 0, ζ)": {"ζ = 0": [0, 0, 0, 43, 48, 48, 62, 62, 64, 66, 67, 77, 77, 80, 84, 84, 97, 102, 102, 106, 144, 163, 166, 166], "ζ = 1/8*": [18, 18, 26, 48, 49, 49, 57, 57, 66, 67, 71, 76, 76, 80, 85, 85, 99, 101, 101, 105, 147, 163, 165, 165], "ζ = 1/4*": [34, 34, 46, 46, 49, 54, 54, 55, 67, 74, 75, 75, 76, 81, 84, 84, 97, 97, 104, 104, 155, 161, 161, 163], "ζ = 3/8*": [35, 35, 48, 48, 57, 57, 59, 64, 68, 75, 75, 76, 81, 82, 82, 83, 93, 93, 104, 109, 158, 158, 160, 163], "ζ = 1/2": [31, 31, 54, 54, 57, 57, 60, 68, 68, 75, 75, 76, 81, 82, 82, 86, 92, 92, 105, 111, 157, 157, 162, 162]}}, "density_of_states": {"bin_width_cm-1": 10, "percent_of_modes": [0, 1, 2, 6, 11, 9, 10, 14, 15, 8, 8, 0, 0, 0, 2, 7, 8]}, "mean_frequency_cm-1": 85, "mean_frequency_by_element_cm-1": {"Ba": 69, "Te": 90}, "debye_temperature_of_the_mean_frequency_K": 163, "widest_gap_cm-1": 30, "branch_groups": [{"branches": 20, "range_cm-1": [0, 114], "kinetic_energy_percent": {"Te": 70, "Ba": 30}}, {"branches": 4, "range_cm-1": [144, 167], "kinetic_energy_percent": {"Te": 99}}], "zero_point_energy_meV_per_atom": 15.8, "vibrational_free_energy_meV_per_atom": {"50 K": 14, "100 K": 4, "200 K": -30, "298 K": -76, "600 K": -263, "1000 K": -570}, "vibrational_entropy_J_per_K_mol_atoms": {"50 K": 11.0, "100 K": 24.3, "200 K": 40.3, "298 K": 50.0, "600 K": 67.3, "1000 K": 80.0}, "isochoric_heat_capacity_J_per_K_mol_atoms": {"50 K": 15.8, "100 K": 21.7, "200 K": 24.0, "298 K": 24.5, "600 K": 24.8, "1000 K": 24.9}, "isochoric_specific_heat_at_298_K_J_per_g_K": 0.189, "mean_on_site_force_constant_N_per_m": {"Ba": 43, "Te": 74}, "rms_displacement_along_one_axis_at_298_K_Å": {"Ba": 0.134, "Te": 0.12}, "rms_displacement_along_one_axis_at_0_K_Å": {"Ba": 0.045, "Te": 0.043}, "rms_displacement_by_axis_at_298_K_Å": {"Ba": {"c": 0.109, "perpendicular to c": 0.145}, "Te": {"c": 0.125, "perpendicular to c": 0.117}}}, "structure": {"cell": {"a": 7.967, "c": 4.415}, "sites": [["Ba", "2a", 0, 0, 0], ["Te", "2c", 0, 0.5, 0.1175], ["Te", "4e", 0.2001, 0.7001, 0.4961]], "relaxed_in": "r²SCAN+rVV10", "starting_structure": "a calculated one from the Materials Project"}, "ground_state": {"method": "r²SCAN+rVV10", "program": "dft", "energy_above_hull_meV_per_atom": 0, "magnetic_order": "none"}, "notes_on_the_results": {"notes": ["The zone's boundary is listed only where a wave doubles the cell. The softest mode there has 63% of its kinetic energy on Ba and 37% on Te, and moves the atoms mostly perpendicular to c. Ba moves furthest."]}, "run_times": {"this_property": ["r²SCAN+rVV10 single point (8 atoms, 128 k-points): 35 s on 4 vCPUs (Intel Xeon).", "r²SCAN+rVV10 single point, 46 runs: from 8 s (8 atoms, 128 k-points) to 89 s (32 atoms, 32 k-points) on 16 vCPUs, summing to 19 min.", "r²SCAN DFPT permittivity and Born charges with their ground state (8 atoms, 80 k-points, further k-points of its own for the field's response): 21 s on 16 vCPUs (AMD EPYC).", "phonopy, phonon spectrum and thermal properties from given force constants (8 atoms): 2 s on 4 vCPUs (Intel Xeon).", "phonopy, phonon density of states from given force constants (8 atoms): 1 s on 4 vCPUs (Intel Xeon).", "phonopy, phonon dispersion from given force constants (8 atoms): 2 s on 4 vCPUs (Intel Xeon).", "Together these used 5.2 vCPU-hours."]}}